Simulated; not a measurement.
{"formula": "Ba5Co4MnO14", "space_group": "P2_1", "property": "refractive index and optical absorption", "method": {"name": "r²SCAN+U by independent particles, moved to HSE06's gap, without excitons, local fields, phonons or spin–orbit coupling", "program": "dft", "known_error": "We have no test on magnets, and in our tests on 54 other crystals with direct gaps over 1.2 eV, it missed the refractive index measured below the gap by 3% on average."}, "notes": ["The onsets share the error of HSE06's gap. In our tests on 44 magnetic insulators of 3d metals, HSE06 missed the measured gap, mostly an edge of absorption, by 0.7 eV on average, and was usually too wide.", "Coordinates of k are in the reciprocal axes of the conventional cell.", "The remaining notes are on the crystal's structure and ground state.", "In our tests on oxides, the gap in r²SCAN with a U missed measured ones by 0.5 eV on average, and was about as often too wide as too narrow.", "r²SCAN+U can choose the wrong magnetic order, or give one to a crystal that really has none."], "caution": "Some of these results are doubtful; see the notes after them.", "structure": {"cell": {"a": 9.826, "b": 5.675, "c": 11.912, "beta": 90.03}, "sites": [["Ba", "2a", 0.0781, 0, 0.2276], ["Ba", "2a", 0.0863, 0.997, 0.5766], ["Ba", "2a", 0.2521, 0.5189, 0.9981], ["Ba", "2a", 0.4121, 0.0012, 0.7699], ["Ba", "2a", 0.4195, 0.998, 0.423], ["Co", "2a", 0.0839, 0.9994, 0.861], ["Co", "2a", 0.2498, 0.4975, 0.4996], ["Co", "2a", 0.2504, 0.4987, 0.7068], ["Co", "2a", 0.4171, 0.0013, 0.1397], ["Mn", "2a", 0.2498, 0.4995, 0.2923], ["O", "2a", 0.0863, 0.9735, 0.0061], ["O", "2a", 0.0897, 0.5035, 0.1947], ["O", "2a", 0.1033, 0.4969, 0.6032], ["O", "2a", 0.1683, 0.7495, 0.7993], ["O", "2a", 0.1693, 0.2611, 0.8096], ["O", "2a", 0.1761, 0.7185, 0.3928], ["O", "2a", 0.1767, 0.2775, 0.3915], ["O", "2a", 0.3236, 0.2771, 0.6032], ["O", "2a", 0.3243, 0.7188, 0.602], ["O", "2a", 0.3295, 0.2629, 0.1923], ["O", "2a", 0.3306, 0.7463, 0.1987], ["O", "2a", 0.397, 0.4974, 0.3923], ["O", "2a", 0.4134, 0.5049, 0.8033], ["O", "2a", 0.4197, 0.9814, 0.9943]], "relaxed_in": "r²SCAN+U (U = 2.3 eV on Co and 1.7 eV on Mn)", "starting_structure": "a calculated one from the Materials Project"}, "values": {"refractive_index_at_long_wavelengths": 2.3, "electronic_permittivity": 5.31, "refractive_index_at_589_nm": 2.54, "refractive_index_at_589_nm_by_polarisation": {"nearly perpendicular to the bc plane": 2.43, "along b": 2.56, "at 9° from c": 2.63}, "birefringence_at_long_wavelengths": 0.109, "birefringence_at_589_nm": 0.197, "abbe_number": null, "onset_of_direct_absorption_at_1_per_μm_eV": 1.9, "onset_above_band_gap_eV": 0.09, "onset_of_direct_absorption_at_10_per_μm_eV": 2.75, "direct_absorption_at_589_nm_per_μm": 5.9, "efficiency_of_an_ideal_solar_cell_0.5_μm_thick_by_direct_absorption_percent": 23.0}, "ground_state": {"method": "r²SCAN+U", "program": "dft", "energy_above_hull_meV_per_atom": 14, "magnetic_order": "ferrimagnetic", "kind_of_order_is_decided_in_this_method": false}, "notes_on_the_results": {"notes": ["Every transition is moved up by 1.11 eV, which makes the least direct gap 1.89 eV, as in HSE06. The band gap in HSE06 is 1.81 eV, and without phonons nothing is absorbed between the two. The calculated cell is nearly 2 copies of a smaller one, whose bands it folds together, so the least direct gap here may be an indirect gap of that smaller cell.", "The transition across r²SCAN+U's least direct gap, at a point near k = (0.08, 0.33, −0.11) in this cell's folded zone, is forbidden or nearly so: its Kane energy 2|p|²/m is under 0.01 eV. The first transition at that point whose mean Kane energy is 1 eV or more lies 2.62 eV higher.", "The polarisations' onsets lie close together: their spread, from where one reaches 1 per μm to where all do, is 0.02 eV.", "Up to 9 eV, the mean ε₂, smoothed by 0.1 eV, has peaks of 1.3 at 2.1 eV, 3.3 at 3.2 eV, 4.2 at 4.9 eV and 4.6 at 5.9 eV.", "Light of 589 nm lies above the direct gap, so the index there is the real part of a complex one, which we haven't tested and which can change fast with the wavelength. The mean index doesn't rise from 656 nm to 486, where it is 2.66 and 2.65, so it has no Abbe number.", "Sunlight (AM1.5G) offers 19.4 mA/cm² above the band gap of 1.81 eV, of which a film 500 nm thick on a mirror, with no reflection at its front, absorbs 16.6 by direct transitions. With only the radiative loss of a perfect absorber with that gap, a film's efficiency would be 23.0%. That is as uncertain as the absorption near the edge.", "The shift exceeds the gap that it corrects, so the strength of the absorption near the edge is uncertain. Where that absorption is strong, the index is uncertain too, even at long wavelengths. In a magnet one shift for all transitions is crude, and those within an ion's own shell, which colour many such crystals, are missing.", "The remaining notes are on the crystal's structure and ground state.", "The crystal's relaxation began in space group P2_1/m with 48 atoms in the primitive cell, and didn't keep that symmetry.", "Started from a learned potential's guess instead, DFT relaxes the crystal into another form, with space group P2_1 and 13.84 Å³ per atom, which is 6 meV per atom lower, and which the energy above the hull doesn't count.", "The magnetic order is undecided, since the lowest states are too close to rank with confidence.", "The gap depends on the order: in r²SCAN+U and on the same k-points, another state, with opposed spins and no net moment, has a gap that is 0.07 eV wider."]}, "run_times": {"this_property": ["HSE06 single point with band energies (48 atoms, 18 k-points, bands at 8 k-points, spin-polarised): 5.8 min on 32 vCPUs (Intel Xeon).", "r²SCAN+U single point with independent-particle optics (48 atoms, 72 k-points, 466 bands, k·p interpolation between the k-points, spin-polarised): 5.0 min on 16 vCPUs (AMD EPYC).", "r²SCAN+U single point with independent-particle optics (48 atoms, 72 k-points, 1 k-point for the optics, 161 empty bands, spin-polarised): 14 min on 16 vCPUs (AMD EPYC).", "Together these used 8.2 vCPU-hours."]}}